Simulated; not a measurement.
{"formula": "Fe4Rh5Pd2", "space_group": "C2/m", "property": "magnetocrystalline anisotropy and orbital moments", "method": {"name": "r²SCAN with spin–orbit coupling, in the projected form, by second variation, summed by tetrahedra, without the spins' canting", "program": "dft", "known_error": "On 20 ferromagnetic metals in our tests, given their measured structures and orders, it had the measured easy direction for 16 and the anisotropy constant within a factor of two for 10, but another order can reverse its sign. r²SCAN has no unique form for spins that can tilt. On 60 random magnets with small cells, in the DFT code but with smearing, older PAW data and coarser k-meshes, the spin–orbit part in its multicollinear form, which we trust less, differed from the projected form's by a median of 21%, and had the other sign for 6."}, "notes": ["These values belong to the calculated collinear order, which may well not be the real one, and another order would have others.", "The anisotropy field is 2K/M, the magnetic hardness is √(K/μ₀M²), and the bound on the energy product is for a coercivity as large as that field.", "The anisotropy is for 0 K, and includes the dipolar energy. We haven't tested the orbital moments against measurements.", "An element's sites are numbered as they come in the structure.", "The remaining notes are on the crystal's structure and ground state.", "r²SCAN puts the magnetic metals Cr, Fe and Co too low in energy beside many of their compounds, so one that has been made can seem unstable, most of all where that element is among its competing phases.", "r²SCAN can give a metal moments that are too large, or that the real one lacks, and can choose the wrong order."], "caution": "The crystal's structure or ground state is in some doubt; see the notes after the results.", "structure": {"cell": {"a": 14.025, "b": 4.157, "c": 5.22, "beta": 93.16}, "sites": [["Fe", "4i", 0.1816, 0, 0.9224], ["Fe", "4i", 0.4614, 0, 0.2699], ["Rh", "2a", 0, 0, 0], ["Rh", "4i", 0.2804, 0, 0.3415], ["Rh", "4i", 0.3615, 0, 0.839], ["Pd", "4i", 0.0949, 0, 0.4817]], "relaxed_in": "r²SCAN", "starting_structure": "a calculated one from the Alexandria database"}, "values": {"anisotropy_constant_MJ_per_m3": 0.17, "anisotropy_energy_meV_per_magnetic_atom": 0.04, "easy_axis": "b", "hard_axis": "[−0.17 0 1]", "direction_is_clear_of_the_k_point_error": true, "anisotropy_field_T": 0.29, "magnetic_hardness_parameter": 0.31, "bound_on_the_energy_product_kJ_per_m3": 272, "spin_magnetisation_T": 1.47, "orbital_moments_μB": {"spins along b": {"Fe1": 0.058, "Fe2": 0.06, "Rh1": 0.069, "Rh2": 0.079, "Rh3": 0.079, "Pd": 0.037}, "spins along [304]": {"Fe1": 0.061, "Fe2": 0.051, "Rh1": 0.072, "Rh2": 0.08, "Rh3": 0.065, "Pd": 0.039}}}, "ground_state": {"method": "r²SCAN", "program": "dft", "energy_above_hull_meV_per_atom": 85, "magnetic_order": "ferromagnetic"}, "notes_on_the_results": {"notes": ["Spin–orbit coupling is added to the collinear state by second variation. In r²SCAN the spin moments within atomic spheres are Fe1 3.38, Fe2 3.37, Rh1 1.04, Rh2 1.10, Rh3 1.05, Pd 0.39 μB. The magnetic atoms are taken to be those of Fe1 and Fe2.", "The easiest direction is b. Spins along [304] cost 0.040 meV per magnetic atom more, and along [−0.17 0 1], the hardest, 0.199. The barrier between the first two is K = 0.170 MJ/m³, to within about 0.049 from the k-points and how they are summed.", "In meV per magnetic atom, the energy along [304] less that along b is made of +0.0399 from spin–orbit coupling in second variation with smearing, +0.0073 from removing the smearing and −0.0070 from the dipolar fields between the atoms (without a sample's shape). Half the change in each element's spin–orbit energy is Fe +0.0161, Rh +0.0300, Pd −0.0083. That splits what two elements cause together equally between them, and would add up to the first part if second order were exact.", "Orbital moments are means over a site's atoms, projected on orthogonalised (Löwdin) atomic orbitals, in second variation, and positive where parallel to the atom's spin.", "The dipolar part is summed over the spin density of the run without spin–orbit coupling. It leaves out each atom's field on itself, taking an atom to be all the points that lie nearest to it.", "In its projected form, r²SCAN sees the spin density only along the direction that is being tested, so a tilt of the spins away from that direction has no exchange field. Symmetry lets the spins cant when they lie along some of these directions. The projected form leaves out the energy of that canting, which can exceed the whole anisotropy, and reverse its sign.", "The finest k-mesh has 2,304 points. The directions' energies are summed on it by tetrahedra, which have no smearing but converge more slowly with the k-mesh. The density, the spin and orbital moments and the elements' shares have a Gaussian smearing of 0.1 eV. The PAW data and the cutoff, of 561 eV, are the defaults of the DFT code.", "The remaining notes are on the crystal's structure and ground state.", "The ground state leaves out spin–orbit coupling, which is strong on Rh, and can change or remove the moments, and with them the order and any gap."]}, "run_times": {"this_property": ["r²SCAN single point (11 atoms, 288 k-points, spin-polarised): 37 s on 8 vCPUs (Intel Xeon).", "NumPy and SciPy, dipolar sum over the spin density: 4 s on 8 vCPUs (Intel Xeon).", "r²SCAN single point with force-theorem magnetic anisotropy, continued from the converged state (11 atoms, 288 k-points, 2,304-point k-mesh for the non-self-consistent bands, spin-polarised): 6.0 min on 8 vCPUs (Intel Xeon).", "Together these used 53 vCPU-minutes."]}}